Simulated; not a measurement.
{"formula": "NaSmP4O12", "space_group": "P2_1/c", "property": "band gap", "method": {"name": "HSE06, without phonons or spin–orbit coupling", "program": "our DFT code"}, "notes": ["Real 4f levels can lie within the gap, and absorb light below it.", "Coordinates of k are in the reciprocal axes of the conventional cell.", "The remaining notes are on the crystal's structure and ground state.", "Sm is calculated as trivalent, with its 4f electrons held in the core, so their moment and levels are left out. Its PAW file is pslibrary's, regenerated with an added f projector that was set by agreement with VASP.", "Sm's empty 4f level may really lie below the conduction band, and narrow the gap."], "structure": {"cell": {"a": 7.195, "b": 13.088, "c": 12.145, "beta": 125.75}, "sites": [["Na", "4e", 0.0635, 0.2221, 0.0641], ["Sm", "4e", 0.4626, 0.2181, 0.9765], ["P", "4e", 0.006, 0.6015, 0.2574], ["P", "4e", 0.1147, 0.6149, 0.7356], ["P", "4e", 0.3418, 0.6285, 0.1954], ["P", "4e", 0.4279, 0.0902, 0.6983], ["O", "4e", 0.0747, 0.5132, 0.7896], ["O", "4e", 0.0936, 0.1468, 0.8985], ["O", "4e", 0.0953, 0.6252, 0.1672], ["O", "4e", 0.1913, 0.6085, 0.4059], ["O", "4e", 0.2019, 0.1659, 0.2943], ["O", "4e", 0.2167, 0.6892, 0.849], ["O", "4e", 0.299, 0.5804, 0.7093], ["O", "4e", 0.3237, 0.7113, 0.1052], ["O", "4e", 0.343, 0.1618, 0.5827], ["O", "4e", 0.3498, 0.522, 0.1337], ["O", "4e", 0.3589, 0.11, 0.7906], ["O", "4e", 0.476, 0.1329, 0.1562]], "relaxed_in": "r²SCAN", "starting_structure": "a measured one from the Crystallography Open Database"}, "values": {"band_gap_eV": 7.7, "gap_type": "direct", "valence_top_at": "Γ", "conduction_bottom_at": "Γ", "least_direct_gap_eV": 7.7}, "ground_state": {"method": "r²SCAN", "program": "our DFT code", "energy_above_hull_meV_per_atom": 0, "band_gap_eV": 6.53, "magnetic_order_without_4f_moments": "none"}, "notes_on_the_results": {"notes": ["The valence bands are as high at a point near k = (0.29, 0, −0.31), to within 0.01 eV."], "on_the_method": {"known_error": "In our tests on 19 crystals other than halides to which it gave over 6 eV, HSE06 missed the measured gap, mostly an edge of absorption, by 0.65 eV on average, and was usually too narrow."}}, "run_times": {"this_property": ["Our DFT code, HSE06 single point with band energies (72 atoms, 6 k-points, bands at 7 k-points): 8.8 min on 32 vCPUs (AMD EPYC)."]}}